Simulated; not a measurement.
{"formula": "K3NaIn2Br6", "space_group": "C2/m", "property": "relaxed structure and formation energy", "method": {"name": "r²SCAN+rVV10", "program": "dft"}, "notes": ["A learned potential took the relaxation's first steps, and DFT finished it. No distortion of lower symmetry was looked for, except any that an order of spins or orbitals brings, so the crystal may be unstable against one.", "The hull is built from a list of measured and predicted phases of these elements, in the same method. Most of those were relaxed by a learned potential and then loosely by DFT, which in a few left the potential's cell as it was.", "A label such as K1 counts that element's sites, in the structure's order.", "The formation energy is relative to bcc K, bcc Na, fcc In and solid Br₂.", "Our list of phases has no other structure of this formula, so none was compared.", "The gap of a halide in r²SCAN+rVV10 is typically 25 to 35% too narrow, by our tests."], "structure": {"cell": {"a": 7.979, "b": 13.795, "c": 7.819, "beta": 109.95}, "sites": [["K", "2a", 0, 0, 0], ["K", "4g", 0, 0.3266, 0], ["Na", "2d", 0, 0.5, 0.5], ["In", "4h", 0, 0.1641, 0.5], ["Br", "4i", 0.2691, 0, 0.7452], ["Br", "8j", 0.2373, 0.3431, 0.7422]], "relaxed_in": "r²SCAN+rVV10", "before_relaxation": {"source": "a calculated one from the Alexandria database", "space_group": "C2/m", "cell": {"a": 8.118, "b": 14.083, "c": 8.023, "beta": 109.85}, "sites": [["K", "2a", 0, 0, 0], ["K", "4g", 0, 0.3291, 0], ["Na", "2d", 0, 0.5, 0.5], ["In", "4h", 0, 0.1651, 0.5], ["Br", "4i", 0.2662, 0, 0.7404], ["Br", "8j", 0.2387, 0.3422, 0.7427]]}}, "values": {"formation_energy_eV_per_atom": -1.495, "energy_above_hull_meV_per_atom": 42, "cohesive_energy_eV_per_atom": 3.0, "band_gap_eV": 3.06, "gap_is_direct": true, "least_direct_gap_eV": 3.06, "density_g_per_cm3": 3.49, "volume_Å3_per_atom": 33.71, "magnetic_order": "none", "dimensions_of_bonding": 3, "is_polar": false, "nearest_neighbours_Å": {"Na–Br": 3.07, "K–Br": 3.2, "In–Br": 3.26}, "neighbours": {"K1": "6 Br (4 at 3.20 and 2 at 3.39 Å) [KBr₆ octahedron, angles 85 to 95°]", "K2": "6 Br (2 at 3.21, 2 at 3.25 and 2 at 3.32 Å) [KBr₆ octahedron, angles 84 to 93°]", "Na": "6 Br (4 at 3.07 and 2 at 3.08 Å) [NaBr₆ octahedron]", "In": "6 Br (2 at 3.26, 2 at 3.27 and 2 at 3.29 Å) [InBr₆ octahedron, angles 83 to 94°]", "Br1": "1 Na at 3.08 Å, 3 K (2 at 3.25 and 1 at 3.39 Å) and 2 In at 3.26 Å", "Br2": "1 Na at 3.07 Å, 3 K (1 at 3.20, 1 at 3.21 and 1 at 3.32 Å) and 2 In at 3.27 and 3.29 Å"}, "lowest_mixture_of_other_formulas": [{"formula": "KBr", "space_group": "Fm-3m", "share_of_atoms": 0.5, "formation_energy_eV_per_atom": -1.979, "structure_is_from": "the Materials Project"}, {"formula": "InBr", "space_group": "Cmcm", "share_of_atoms": 0.333, "formation_energy_eV_per_atom": -0.741, "structure_is_from": "the Materials Project"}, {"formula": "NaBr", "space_group": "Fm-3m", "share_of_atoms": 0.167, "formation_energy_eV_per_atom": -1.8, "structure_is_from": "the Materials Project"}], "energy_above_that_mixture_meV_per_atom": 42}, "notes_on_the_results": {"notes": ["Through its 6 Br, Na shares edges with 6 In. Through its 6 Br, In shares edges with 3 Na and 3 In. That count leaves out K.", "No moments survive from a start with parallel spins.", "The band gap is direct, at the zone-boundary point k = (0, 0, 0.5). The valence bands are as high at Γ, to within 0.01 eV. Here k is in the reciprocal axes of the conventional cell."], "on_the_method": {"known_error": "On compounds with a large volume per atom in our tests, it missed measured formation enthalpies by 0.06 eV per atom and volumes by 1.7% on average. Its competing phases and elements may have used any of our builds. Put on one zero, their energies agreed within 0.13 meV per atom in nine of ten, but about one magnetic run in fifty ended in another state."}}, "run_times": {"relaxation_and_ground_state": ["The learned potential PET-MAD, first guess at the structure, which DFT may not use (12 atoms): 17 s on 4 vCPUs (AMD EPYC).", "r²SCAN+rVV10 single point (12 atoms, 3×3×3 k-mesh, spin-polarised): 18 s on 4 vCPUs (Intel Xeon).", "r²SCAN+rVV10 relaxation, 2 runs (12 atoms): 5 s (96 k-points, 2 steps) and 14 s (3×3×3 k-mesh, 5 steps) on 16 vCPUs.", "r²SCAN+rVV10 single point with band energies, 2 runs (12 atoms, 3×3×3 k-mesh): 12 s (bands at 23 k-points) and 17 s (bands at 81 k-points) on 16 vCPUs (Intel Xeon).", "r²SCAN+rVV10 single point with band energies (12 atoms, 3×3×3 k-mesh, bands at 11 k-points): 13 s on 4 vCPUs (Intel Xeon).", "Together these used 16 vCPU-minutes."]}}